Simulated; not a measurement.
{"material": "Re(0001) on SiO₂(101) (α-cristobalite structure)", "family": "metal films on oxides and halides", "design": {"metal": "Re(0001)", "substrate": "cristobalite-SiO2(101)"}, "interface": "Re(0001) on SiO₂(101) (α-cristobalite structure)", "metal_structure": "hcp", "model": "A clean film on a clean face, at 0 K. It is strained to a common cell with at least six of its atoms to a layer, and never to a smaller one or a multiple of that, even where the two lattices match, so it usually meets the face at many different sites. The work of adhesion is the work to part them, or twice the metal's surface energy if that is less. The contact angle follows from it by the Young–Dupré equation.", "method": "r²SCAN+rVV10 with PAW, in the DFT code. The learned potential PET-MAD searched for the face's reconstruction and the film's placing, and DFT relaxed the lowest that it found, with the ceramic's lower half held and the film's outer layers rigid. There is no dipole correction. The search had left different reconstructions on the slab's top and its underside, and the film was laid on each. The first is the top's, and the second is the underside's, copied to the top. The work is counted from the more stable interface, which is the second, to the lower of the two bare slabs and of the two free films. The structures, the distances and the work before the sides relax are that interface's. The ceramic's surface energy is that of a slab with the lower of those two reconstructions on both sides, by r²SCAN+rVV10, with its own PAW datasets and a smooth cutoff centred on 540 eV. Each material's crystal, the ceramic's surface energy and the metal's were calculated once beforehand, and aren't among this design's timed runs. The crystals are from the DFT code, and a surface energy whose method isn't given above is from the DFT code.", "check_against_measurements": {"summary": "The work of adhesion was compared with published wetting, mostly read at second hand (Harding 1970, Ogino 1973, Li 1992, Gladkikh 2015, and others). Nearly all is of liquid drops, whose works were divided by 0.78, the median ratio of the liquids' measured tensions to the calculated surface energies. On 46 pairs, changes were 0.73 J/m² off, against 0.84 for predicting none, but changes of substrate alone were no better than predicting none, and Fe, Co and Ni on silica came out about 1 J/m² too low. So the least change is supported only for a change of metal. A single contact angle, fitted to all pairs, does better, at 0.60. Pairs that reacted in the laboratory were left out, though some are allowed here, such as Ti on MgO. The angle was not scored, and the height and the barrier are unchecked. Three pairs that were found later, on Y₂O₃ and BaTiO₃, were missed by 0.4 to 0.6 J/m², and leave those figures nearly as they are. Only 16 of the listed crystals were compared, so the rest are unchecked, as are films of Sb, Bi and compounds.", "properties": {"work of adhesion": {"bar": "missed, with an error in a change of 0.73 J/m² where at most 0.45 was allowed, and 73% of signs right where 80% were needed", "least_change_taken_as_resolved": "0.8 J/m²"}}, "failed": {"a work of adhesion's change between two substrates": "an error in a change of 0.68 J/m², against a bar of 0.45 and 0.60 for predicting no change"}}, "caution": "Some of these results are doubtful; see the notes after them.", "work_of_adhesion_J_per_m2": null, "work_to_part_J_per_m2": null, "work_to_part_before_sides_relax_J_per_m2": null, "work_to_part_by_PET_MAD_J_per_m2": null, "given_back_as_sides_relax_J_per_m2": null, "contact_angle_degrees": null, "metal_surface_energy_J_per_m2": 3.21, "ceramic_surface_energy_mean_of_both_faces_J_per_m2": 0.78, "first_layer_above_highest_ceramic_atom_angstrom": null, "first_layer_to_nearest_ceramic_atom": null, "in_the_top_angstrom_of_a_cell_of_the_bare_face": "1 O, for the reconstruction under the film", "area_angstrom2": 40.8, "film_principal_strains": [0.0272, 0.0095], "angle_as_laid_between_film_shortest_in_plane_bond_and_face_shortest_repeat_degrees": 29.6, "k_mesh": [5, 3, 1], "electron_barrier_with_HSE06_edges_eV": null, "ceramic_HSE06_gap_on_its_mesh_eV": 7.63, "barrier_range_over_the_middle_atoms_eV": null, "barrier_definition": "The bulk's HSE06 conduction edge, lined up on the electrostatic potential at the slab's middle atoms, less the slab's r²SCAN+rVV10 Fermi level. The range is the span of those atoms' line-ups. That span is between single sites of a thin, relaxed slab, and isn't the mean's error. In 173 test designs the innermost atoms alone moved the mean by at most about 0.25 eV.", "crystals": ["SiO₂ is indexed in P41212, with a = 4.897 Å, c = 6.746 Å, as DFT relaxed it. It started from the Crystallography Open Database's entry 9009686, which PET-MAD relaxed first."], "structure_relaxed_by_PET_MAD": {"cell_angstrom": [[0.0, 4.897, 0.0], [-8.336, 0.0, 0.0], [0.0, 0.0, 35.339]], "elements": ["O", "O", "Si", "O", "Si", "O", "O", "Si", "O", "Si", "O", "O", "O", "O", "Si", "O", "Si", "O", "O", "Si", "O", "Si", "O", "O", "O", "O", "Si", "O", "Si", "O", "O", "Si", "O", "Si", "O", "O", "O", "O", "Si", "O", "Si", "O", "O", "Si", "O", "Si", "O", "O", "Re", "Re", "Re", "Re", "Re", "Re", "Re", "Re", "Re", "Re", "Re", "Re", "Re", "Re", "Re", "Re", "Re", "Re", "Re", "Re", "Re", "Re", "Re", "Re"], "positions_angstrom": [[-5.527, 2.805, 5.5], [-7.74, 1.498, 6.55], [-0.417, 0.959, 7.697], [-0.844, 4.324, 7.425], [-4.929, 3.761, 6.72], [-5.401, 0.38, 6.678], [-5.673, 2.808, 7.857], [-6.161, 1.785, 6.639], [-1.748, 1.863, 7.692], [-2.122, 3.423, 7.845], [-3.333, 3.756, 6.838], [-7.99, 1.087, 9.103], [-2.543, 3.732, 9.364], [-5.753, 1.016, 10.438], [-7.338, 0.741, 10.53], [-7.6, 4.087, 10.88], [-2.906, 3.867, 10.928], [-3.278, 0.513, 11.217], [-4.184, 2.96, 11.312], [-4.594, 1.408, 11.488], [-8.035, 1.65, 11.67], [-0.061, 3.191, 11.965], [-1.648, 3.438, 11.833], [-5.118, 1.145, 13.004], [-7.962, 3.583, 13.474], [-3.093, 1.029, 14.707], [-4.669, 0.766, 14.492], [-4.985, 4.108, 14.806], [-0.159, 3.878, 14.96], [-0.556, 0.533, 15.157], [-1.462, 2.991, 15.326], [-1.816, 1.44, 15.581], [-5.503, 1.646, 15.568], [-5.735, 3.202, 15.907], [-7.307, 3.52, 15.998], [-2.119, 1.278, 17.173], [-5.117, 3.515, 17.373], [-1.461, 1.231, 19.744], [-2.626, 0.939, 18.649], [-3.009, 4.279, 18.783], [-6.917, 4.183, 19.848], [-7.451, 0.337, 18.694], [-7.735, 2.81, 19.863], [-8.207, 1.294, 19.803], [-3.91, 1.841, 19.049], [-4.333, 3.37, 18.754], [-5.348, 3.898, 19.924], [-7.53, 0.331, 21.018], [-1.972, 5.225, 23.295], [-0.575, 7.668, 23.31], [-4.706, 5.217, 23.302], [-3.33, 7.666, 23.274], [-7.508, 5.216, 23.219], [-6.082, 7.66, 23.316], [-3.331, 6.04, 25.377], [-1.941, 8.489, 25.379], [-6.122, 6.031, 25.36], [-4.72, 8.487, 25.382], [-0.54, 6.034, 25.354], [-7.499, 8.504, 25.364], [-1.938, 5.221, 27.614], [-0.549, 7.669, 27.614], [-4.717, 5.221, 27.614], [-3.328, 7.669, 27.614], [-7.496, 5.221, 27.614], [-6.106, 7.669, 27.614], [-3.328, 6.037, 29.84], [-1.938, 8.485, 29.84], [-6.106, 6.037, 29.84], [-4.717, 8.485, 29.84], [-0.549, 6.037, 29.84], [-7.496, 8.485, 29.84]]}, "structure_relaxed_by_DFT": {"cell_angstrom": [[0.0, 4.897, 0.0], [-8.336, 0.0, 0.0], [0.0, 0.0, 35.339]], "elements": ["O", "O", "Si", "O", "Si", "O", "O", "Si", "O", "Si", "O", "O", "O", "O", "Si", "O", "Si", "O", "O", "Si", "O", "Si", "O", "O", "O", "O", "Si", "O", "Si", "O", "O", "Si", "O", "Si", "O", "O", "O", "O", "Si", "O", "Si", "O", "O", "Si", "O", "Si", "O", "O", "Re", "Re", "Re", "Re", "Re", "Re", "Re", "Re", "Re", "Re", "Re", "Re", "Re", "Re", "Re", "Re", "Re", "Re", "Re", "Re", "Re", "Re", "Re", "Re"], "positions_angstrom": [[-5.527, 2.805, 5.5], [-7.74, 1.498, 6.55], [-0.417, 0.959, 7.697], [-0.844, 4.324, 7.425], [-4.929, 3.761, 6.72], [-5.401, 0.38, 6.678], [-5.673, 2.808, 7.857], [-6.161, 1.785, 6.639], [-1.748, 1.863, 7.692], [-2.122, 3.423, 7.845], [-3.333, 3.756, 6.838], [-7.99, 1.087, 9.103], [-2.543, 3.732, 9.364], [-5.753, 1.016, 10.438], [-7.338, 0.741, 10.53], [-7.6, 4.087, 10.88], [-2.906, 3.867, 10.928], [-3.278, 0.513, 11.217], [-4.184, 2.96, 11.312], [-4.594, 1.408, 11.488], [-8.035, 1.65, 11.67], [-0.061, 3.191, 11.965], [-1.648, 3.438, 11.833], [-5.145, 1.14, 12.984], [-7.956, 3.576, 13.466], [-3.087, 1.014, 14.613], [-4.673, 0.752, 14.474], [-5.002, 4.095, 14.766], [-0.159, 3.857, 14.963], [-0.566, 0.511, 15.137], [-1.464, 2.963, 15.298], [-1.838, 1.413, 15.55], [-5.486, 1.638, 15.551], [-5.722, 3.194, 15.903], [-7.302, 3.495, 15.986], [-2.213, 1.231, 17.106], [-5.072, 3.522, 17.333], [-1.445, 1.272, 19.636], [-2.648, 0.922, 18.625], [-2.994, 4.253, 18.777], [-6.924, 4.221, 19.81], [-7.428, 0.372, 18.628], [-7.742, 2.85, 19.741], [-8.192, 1.328, 19.742], [-3.94, 1.817, 19.01], [-4.332, 3.36, 18.752], [-5.358, 3.913, 19.879], [-7.541, 0.37, 20.951], [-1.962, 5.23, 23.289], [-0.568, 7.678, 23.311], [-4.708, 5.225, 23.291], [-3.329, 7.672, 23.293], [-7.505, 5.224, 23.245], [-6.087, 7.665, 23.311], [-3.333, 6.034, 25.363], [-1.944, 8.491, 25.36], [-6.119, 6.031, 25.352], [-4.721, 8.49, 25.36], [-0.547, 6.032, 25.35], [-7.499, 8.501, 25.35], [-1.943, 5.228, 27.615], [-0.554, 7.676, 27.615], [-4.722, 5.228, 27.615], [-3.332, 7.676, 27.615], [-7.5, 5.228, 27.615], [-6.111, 7.676, 27.615], [-3.332, 6.044, 29.84], [-1.943, 8.492, 29.84], [-6.111, 6.044, 29.84], [-4.722, 8.492, 29.84], [-0.554, 6.044, 29.84], [-7.5, 8.492, 29.84]]}, "notes_on_the_results": {"warnings": ["The face's reconstructions come from short searches, so the film or the bare face may prefer yet another."], "why_null": "Values of work_of_adhesion_J_per_m2, work_to_part_J_per_m2, work_to_part_before_sides_relax_J_per_m2, work_to_part_by_PET_MAD_J_per_m2, given_back_as_sides_relax_J_per_m2, contact_angle_degrees, first_layer_above_highest_ceramic_atom_angstrom, first_layer_to_nearest_ceramic_atom, electron_barrier_with_HSE06_edges_eV and barrier_range_over_the_middle_atoms_eV that aren't known to be sound are left out."}, "run_times": ["search of a film's placings with PET-MAD (72 atoms): 49 s on 16 vCPUs (AMD EPYC).", "r²SCAN+rVV10 relaxation of a slab, 5 runs (24 to 72 atoms): 29 to 123 s each on 16 vCPUs (AMD EPYC, Intel Xeon).", "r²SCAN+rVV10 single point of a bare slab, 2 runs (48 atoms): 18 to 19 s each on 16 vCPUs (Intel Xeon).", "r²SCAN+rVV10 single point of a bare film in the DFT code, 2 runs (24 atoms): 14 to 36 s each on 16 vCPUs (AMD EPYC, Intel Xeon).", "r²SCAN+rVV10 single point of a joined cell, 2 runs (72 atoms): 45 to 64 s each on 16 vCPUs (Intel Xeon).", "r²SCAN+rVV10 single point of a crystal (12 atoms): 40 s on 16 vCPUs (Intel Xeon).", "HSE06 single point of a crystal (12 atoms): 16 s on 16 vCPUs (Intel Xeon).", "search of a film's placings with PET-MAD (72 atoms): 49 s on 16 vCPUs (Intel Xeon).", "r²SCAN+rVV10 relaxation of a joined cell (72 atoms): 215 s on 16 vCPUs (Intel Xeon).", "r²SCAN+rVV10 relaxation of a bare slab, 2 runs (48 atoms): 86 to 209 s each on 16 vCPUs (Intel Xeon).", "r²SCAN+rVV10 relaxation of a bare film in the DFT code, 2 runs (24 atoms): 77 s each on 16 vCPUs (AMD EPYC, Intel Xeon)."]}